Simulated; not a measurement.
{"formula": "K3NaMgCl6", "space_group": "R-3c", "property": "relaxed structure and formation energy", "method": {"name": "r²SCAN+rVV10", "program": "dft"}, "notes": ["A learned potential took the relaxation's first steps, and DFT finished it. No distortion of lower symmetry was looked for, except any that an order of spins or orbitals brings, so the crystal may be unstable against one.", "The hull is built from a list of measured and predicted phases of these elements, in the same method. Most of those were relaxed by a learned potential and then loosely by DFT, which in a few left the potential's cell as it was.", "The formation energy is relative to bcc K, bcc Na, hcp Mg and Cl₂ molecules.", "Our list of phases has no other structure of this formula, so none was compared.", "The gap of a halide in r²SCAN+rVV10 is typically 25 to 35% too narrow, by our tests."], "structure": {"cell": {"a": 11.903, "c": 13.74}, "sites": [["K", "18e", 0.3768, 0, 0.25], ["Na", "6a", 0, 0, 0.25], ["Mg", "6b", 0, 0, 0], ["Cl", "36f", 0.0271, 0.1813, 0.3912]], "relaxed_in": "r²SCAN+rVV10", "before_relaxation": {"source": "a guess, made by putting other elements into another crystal's structure, and relaxing or resizing it with learned potentials", "space_group": "R-3c", "cell": {"a": 12.028, "c": 13.838}, "sites": [["K", "18e", 0.3746, 0, 0.25], ["Na", "6a", 0, 0, 0.25], ["Mg", "6b", 0, 0, 0], ["Cl", "36f", 0.0261, 0.1798, 0.3917]]}}, "values": {"formation_energy_eV_per_atom": -2.276, "energy_above_hull_meV_per_atom": 0, "cohesive_energy_eV_per_atom": 3.51, "band_gap_eV": 5.89, "gap_is_direct": false, "least_direct_gap_eV": 5.97, "density_g_per_cm3": 2.23, "volume_Å3_per_atom": 25.54, "magnetic_order": "none", "dimensions_of_bonding": 3, "is_polar": false, "nearest_neighbours_Å": {"Mg–Cl": 2.51, "Na–Cl": 2.8, "K–Cl": 3.15}, "neighbours": {"K": "8 Cl at 3.15 to 3.30 Å", "Na": "6 Cl at 2.80 Å [distorted NaCl₆ trigonal prism]", "Mg": "6 Cl at 2.51 Å [MgCl₆ octahedron]", "Cl": "1 Mg at 2.51 Å, 1 Na at 2.80 Å and 4 K at 3.15 to 3.30 Å"}, "shortest_distances_of_other_pairs_Å": {"Na–Mg": 3.43, "K–Mg": 3.91}, "lowest_mixture_of_other_formulas": [{"formula": "K4MgCl6", "space_group": "R-3c", "share_of_atoms": 0.667, "formation_energy_eV_per_atom": -2.296, "structure_is_from": "Alexandria"}, {"formula": "NaCl", "space_group": "Fm-3m", "share_of_atoms": 0.182, "formation_energy_eV_per_atom": -2.147, "structure_is_from": "the Materials Project"}, {"formula": "KMgCl3", "space_group": "Pnma", "share_of_atoms": 0.151, "formation_energy_eV_per_atom": -2.292, "structure_is_from": "Alexandria"}], "energy_above_that_mixture_meV_per_atom": -8}, "notes_on_the_results": {"notes": ["Through its 6 Cl, Na shares faces with 2 Mg. Through its 6 Cl, Mg shares faces with 2 Na. That count leaves out K.", "The relaxed crystal is itself among the listed phases, one built by analogy with a form of K₃NaMnCl₆.", "No moments survive from a start with parallel spins.", "The band gap is indirect, from the zone-boundary point k = (0.5, 0.5, 0) to Γ. The least direct gap lies at Γ. Here k is in the reciprocal axes of the conventional cell."], "on_the_method": {"known_error": "On compounds with a large volume per atom in our tests, it missed measured formation enthalpies by 0.06 eV per atom and volumes by 1.7% on average. Its competing phases and elements may have used any of our builds. Put on one zero, their energies agreed within 0.13 meV per atom in nine of ten, but about one magnetic run in fifty ended in another state."}}, "run_times": {"relaxation_and_ground_state": ["The learned potential PET-MAD, first guess at the structure, which DFT may not use (22 atoms): 9 s on 4 vCPUs (Intel Xeon).", "r²SCAN+rVV10 single point, 2 runs (22 atoms): 8 s (108 k-points) and 10 s (3×3×3 k-mesh, spin-polarised) on 16 vCPUs (AMD EPYC).", "r²SCAN+rVV10 relaxation (22 atoms, 3×3×3 k-mesh, 5 steps): 13 s on 16 vCPUs (AMD EPYC).", "r²SCAN+rVV10 single point with band energies, 2 runs (22 atoms, 3×3×3 k-mesh): 7 s (bands at 9 k-points) and 18 s (bands at 27 k-points) on 16 vCPUs.", "Together these used 16 vCPU-minutes."]}}